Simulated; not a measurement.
{"formula": "Cs3NdCr3O12", "space_group": "C2/c", "property": "Bader charges", "method": {"name": "r²SCAN, with Bader's analysis of the density", "program": "our DFT code", "known_error": "In our tests on ten compounds of lanthanides with 4f in the core, our DFT code's charge on the lanthanide was 0.03 to 0.08 e higher than VASP's, and no other element's differed by more."}, "notes": ["Sites are numbered by element in the order of the structure's list, and are given only where an element's atoms differ by 0.05 e or more.", "A Bader charge is not an oxidation state: in a salt it's usually smaller, and in an alloy it also counts how the atoms share the space.", "Our own script averages the atoms' charges, and gives any maximum of the density on a bond between two like atoms of a non-metal or metalloid to those atoms.", "The remaining notes are on the crystal's structure and ground state.", "Nd is calculated as trivalent, with its 4f electrons held in the core, so their moment and levels are left out. Its PAW file is pslibrary's, regenerated with an added f projector that was set by agreement with VASP.", "The gap in r²SCAN is usually too narrow, but the 4f levels that are left out, above all Pr's and Tb's, can really lie inside a wide gap, and make the real one narrower still."], "values": {"mean_charges_e": {"Cs": 0.91, "Nd": 2.3, "Cr": 2.17, "O": -0.96}, "charges_of_unlike_sites_e": {"O1": -0.87, "O2": -0.89, "O3": -0.93, "O4": -1.03, "O5": -0.9, "O6": -1.03, "O7": -1.02, "O8": -1.05, "O9": -0.95, "O10": -0.96, "O11": -0.98, "O12": -0.94}, "mean_basin_volumes_Å3": {"Cs": 36.5, "Nd": 16.0, "Cr": 7.2, "O": 17.6}}, "structure": {"cell": {"a": 28.011, "b": 10.401, "c": 10.458, "beta": 107.3}, "sites": [["Cs", "4c", 0.25, 0.25, 0], ["Cs", "4e", 0, 0.587, 0.25], ["Cs", "8f", 0.0546, 0.0786, 0.1478], ["Cs", "8f", 0.1539, 0.4521, 0.2319], ["Nd", "8f", 0.1714, 0.1319, 0.5741], ["Cr", "8f", 0.078, 0.303, 0.4395], ["Cr", "8f", 0.1179, 0.18, 0.8871], ["Cr", "8f", 0.229, 0.103, 0.3539], ["O", "8f", 0.0418, 0.3735, 0.5114], ["O", "8f", 0.0589, 0.1518, 0.8589], ["O", "8f", 0.0623, 0.3391, 0.2813], ["O", "8f", 0.0789, 0.1434, 0.457], ["O", "8f", 0.1302, 0.3298, 0.9257], ["O", "8f", 0.1347, 0.1443, 0.7517], ["O", "8f", 0.1376, 0.3438, 0.5118], ["O", "8f", 0.1506, 0.0882, 0.0145], ["O", "8f", 0.1719, 0.1548, 0.3342], ["O", "8f", 0.2296, 0.0279, 0.7677], ["O", "8f", 0.2366, 0.287, 0.6892], ["O", "8f", 0.2497, 0.0692, 0.5138]], "relaxed_in": "r²SCAN", "starting_structure": "a measured one from the Crystallography Open Database"}, "ground_state": {"method": "r²SCAN", "program": "our DFT code", "energy_above_hull_meV_per_atom": 0, "magnetic_order_without_4f_moments": "none"}, "run_times": {"this_property": ["Our DFT code, r²SCAN single point with Bader charges (76 atoms, 32 k-points): 1.8 min on 16 vCPUs (AMD EPYC)."]}}